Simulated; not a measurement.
{"formula": "K3PdCl5", "space_group": "P4/mbm", "property": "band gap", "method": {"name": "HSE06, without phonons or spin–orbit coupling, but for the values that name the coupling", "program": "dft", "known_error": "We have no test on such crystals, and in our tests on nine compounds of Pd, Pt or Ir without moments, none an oxide, fluoride or chloride, HSE06 missed the measured gap by 0.3 eV on average, either way."}, "notes": ["If this gap lies between the filled and the empty d levels of Pd, excitations within that shell can absorb light far below it."], "values": {"band_gap_eV": 3.16, "gap_type": "indirect", "valence_top_at": "Z", "conduction_bottom_at": "A", "least_direct_gap_eV": 3.24, "least_direct_gap_at": "Z", "band_gap_with_spin_orbit_eV": 3.14}, "structure": {"cell": {"a": 8.11, "c": 7.376}, "sites": [["K", "2a", 0, 0, 0], ["K", "4h", 0.1597, 0.6597, 0.5], ["Pd", "2d", 0, 0.5, 0], ["Cl", "2b", 0, 0, 0.5], ["Cl", "8k", 0.3561, 0.8561, 0.2171]], "relaxed_in": "r²SCAN+rVV10", "starting_structure": "a calculated one from the Alexandria database"}, "ground_state": {"method": "r²SCAN+rVV10", "program": "dft", "energy_above_hull_meV_per_atom": 33, "band_gap_eV": 1.93, "magnetic_order": "none"}, "notes_on_the_results": {"notes": ["The gap with spin–orbit coupling is HSE06's, less the 0.02 eV that the coupling takes from the gap in r²SCAN on this structure."]}, "run_times": {"this_property": ["HSE06 single point with band energies (18 atoms, 3×3×3 k-mesh, bands at 5 k-points): 41 s on 16 vCPUs (Intel Xeon).", "r²SCAN single point, 2 runs (18 atoms): 10 s (3×3×3 k-mesh) and 21 s (5×5×5 k-mesh) on 4 vCPUs (Intel Xeon).", "r²SCAN single point with band energies, 2 runs (18 atoms, 3×3×3 k-mesh): 6 s (bands at 36 k-points) and 8 s (bands at 25 k-points) on 16 vCPUs (Intel Xeon).", "r²SCAN+SOC single point with band energies (18 atoms, 3×3×3 k-mesh, with a search for the band edges over many further k-points): 14 s on 16 vCPUs (Intel Xeon).", "Together these used 20 vCPU-minutes.", "Of these, the runs added for a study of the band edges with spin–orbit coupling (methods run: r²SCAN, r²SCAN+SOC) used 9.5 vCPU-minutes.", "A calculation may also rest on runs that weren't added for it."]}}